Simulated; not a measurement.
{"formula": "La2Mg3Cu2Al", "space_group": "Cm", "property": "optical response and colour of a metal", "method": {"name": "r²SCAN", "program": "dft", "known_error": "In our tests on 21 metals, its reflectance near 633 nm missed the measured one by 4 percentage points in the median, but by 19 to 28 in copper, TiN and AuAl₂, and in an earlier test by 38 in VN."}, "notes": ["The spectrum is that of independent particles, without local fields or spin–orbit coupling. The free electrons' damping isn't calculated, but taken as 0.1 eV. The transitions between bands are smeared by 0.1 eV, and their lifetimes, which would smooth peaks and dips, are left out.", "A reflectance is a flat surface's at normal incidence, and the colour is that of its mirror reflection in daylight. They and ε are means over polarisations. The film is free-standing and has that mean ε, and the sunlight is AM1.5G. The sphere is far smaller than the wavelength, and a value for a range is a mean over photon energy.", "r²SCAN puts the filled d bands of Cu too high, so any transitions from them begin too low, in a true metal by some tenths of an eV. r²SCAN misplaces the f levels of La, so the transitions from or to them are unreliable.", "The lowest plasmon is taken as the first energy at which ε₁ rises through zero with an ε₂ under 2, or under 5 if that zero is sharp. The strongest peak of energy loss can lie far higher. Over 8 eV ε₁ often grazes zero, so the plasmon can be many eV wide, and another zero could have counted. Its energy hasn't been tested against measurement."], "structure": {"cell": {"a": 10.259, "b": 4.485, "c": 7.79, "beta": 91.06}, "sites": [["La", "2a", 0, 0, 0], ["La", "2a", 0.115, 0, 0.5151], ["Mg", "2a", 0.4013, 0, 0.3068], ["Mg", "2a", 0.406, 0, 0.7006], ["Mg", "2a", 0.7088, 0, 0.1978], ["Cu", "2a", 0.2788, 0, 0.9872], ["Cu", "2a", 0.824, 0, 0.5202], ["Al", "2a", 0.7094, 0, 0.8104]], "relaxed_in": "r²SCAN", "starting_structure": "a calculated one from the Open Quantum Materials Database"}, "values": {"unscreened_plasma_energy_of_free_electrons_eV": 3.08, "least_unscreened_plasma_energy_over_polarisations_eV": 2.73, "polarisation_of_plasmon_and_onset": "in the direction in which the crystal conducts best", "lowest_plasmon_eV": 11.92, "interband_onset_eV": null, "reflectance_percent": {"450 nm": 66, "550 nm": 67, "633 nm": 64, "650 nm": 65}, "permittivity_at_633_nm": {"ε1": -8.3, "ε2": 26}, "interband_ε2": {"0.5 eV": 60, "0.75 eV": 43, "1 eV": 39, "1.25 eV": 34, "1.5 eV": 32, "2 eV": 25, "3 eV": 8.0, "5 eV": 6.2}, "plasmonic_quality_−ε1/ε2_at_633_nm": 0.32, "colour_CIELAB": {"L*": 85, "a*": -2, "b*": 0, "C*": 2}, "sunlight_absorbed_by_an_opaque_piece_percent": 36, "daylight_through_a_10_nm_film_percent": 19, "width_of_hyperbolic_range_eV": 0.0, "absorption_of_a_small_sphere_in_water_um2_per_um3": {"400 to 700 nm": 17, "700 to 1350 nm": 4.2}, "mean_interband_ε2_from_800_to_2500_nm": 39}, "ground_state": {"method": "r²SCAN", "program": "dft", "energy_above_hull_meV_per_atom": 28, "magnetic_order": "none"}, "notes_on_the_results": {"notes": ["The free electrons' plasma energy is 3.08 eV (3.5 along b, 2.9 at 30° from a and 2.7 at 31° from c). The plasmon is given for light polarised in the direction in which the crystal conducts best. That polarisation's ε₁ first rises through zero at 3.74 eV, but with an ε₂ of 5.8 that is too damped to count as a plasmon. The lowest zero that is sharp, or has little loss, is the plasmon at 11.92 eV.", "Up to 8 eV, the mean ε₂ of the transitions between bands has a local peak of 7.5 at 4.5 eV. For light polarised in the direction in which the crystal conducts best, the ε₂ of the transitions between bands is already over 1 at 0.3 eV, the lowest energy that is looked at, so no onset is given. A clear window, in which it stays under 1 just above the plasmon, is looked for only where the plasmon lies under 5 eV.", "At 633 nm, depending on the polarisation, the reflectance runs from 62 to 67%, a contrast of 5 points.", "Between 0.5 and 5 eV, a small sphere of it in water absorbs with its most prominent peak at 3.96 eV, where its cross-section for each volume is 69 μm² per μm³ and ε is −2.6 + 4.8i for the polarisation that absorbs most. By 5 eV that cross-section has risen further, to 87. The sphere's plasmon needs ε₁ near −3.5 and a small ε₂.", "From 0.57 eV to 1.79 eV, ε₁ is negative for one polarisation and positive for another, and that is the widest of several such stretches. But to count as hyperbolic it has to be larger in size than ε₂ in both, and no such range is 0.05 eV wide. Within that stretch it comes nearest at 0.77 eV, where ε is −14 + 44i along b and 15 + 47i nearly perpendicular to the bc plane."]}, "run_times": {"this_property": ["r²SCAN single point with independent-particle optics (8 atoms, 360 k-points, 123 bands, k·p interpolation between the k-points): 2.7 min on 4 vCPUs (AMD EPYC)."]}}